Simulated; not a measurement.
{"formula": "CoCrO4", "space_group": "Pnma", "property": "band gap and magnetic moments under pressure", "method": {"name": "r²SCAN+U (U = 2.3 eV on Co and 1 eV on Cr), from cells of slightly less and more volume with the shape and atoms relaxed, at 0 K", "program": "dft", "known_error": "In our tests of r²SCAN on nine mostly stiff crystals without moments, the gap's dE/d ln V was on average 1.0 eV from the measured one and its dE/dP 7 meV per GPa, though a soft crystal's error per GPa can be many times that, and those tests say nothing of a magnet's slopes."}, "notes": ["The remaining notes are on the crystal's structure and ground state.", "In our tests on oxides, the gap in r²SCAN with a U missed measured ones by 0.5 eV on average, and was about as often too wide as too narrow.", "r²SCAN+U can choose the wrong magnetic order, or give one to a crystal that really has none."], "values": {"gap_slope_with_pressure_meV_per_GPa": -50.0, "gap_slope_with_log_volume_eV": 1.85, "least_direct_gap_slope_with_log_volume_eV": 1.99, "log_moment_slope_with_log_volume": 0.01, "hydrostatic_bulk_modulus_GPa": 36.9}, "structure": {"cell": {"a": 10.203, "b": 5.98, "c": 4.904}, "sites": [["Co", "4c", 0.2227, 0.25, 0.0653], ["Cr", "4c", 0.4088, 0.25, 0.6271], ["O", "4c", 0.0668, 0.25, 0.8202], ["O", "4c", 0.384, 0.25, 0.3023], ["O", "8d", 0.1651, 0.5297, 0.2697]], "relaxed_in": "r²SCAN+U (U = 2.3 eV on Co and 1 eV on Cr)", "starting_structure": "a calculated one from the Materials Project"}, "ground_state": {"method": "r²SCAN+U", "program": "dft", "energy_above_hull_meV_per_atom": 63, "band_gap_eV": 1.57, "magnetic_order": "antiferromagnetic"}, "notes_on_the_results": {"notes": ["With 2% less and more volume (steps of 0.02 in ln V), and the shape and atoms relaxed, in the same magnetic order, the pressure changes by +0.78 and −0.69 GPa, which is a bulk modulus of 36.9 GPa. Each 1% of volume changes a by 0.34%, b by 0.32% and c by 0.34%.", "The r²SCAN+U gap changes by −39 meV when squeezed and by +35 meV when stretched, so dE/d ln V is 1.85 eV and dE/dP is −50.0 meV per GPa.", "The least direct gap changes by −39 meV when squeezed and by +41 meV when stretched, so its dE/d ln V is 1.99 eV and its dE/dP is −53.8 meV per GPa.", "The integral of the spin density's size, which is 0.49 μB per atom, changes by −0.03% when squeezed and by +0.03% when stretched, so d ln m/d ln V is 0.01.", "The remaining notes are on the crystal's structure and ground state.", "The crystal lies 63 meV per atom above another structure of this formula, a measured one (COD 1008104) in space group Cmcm."]}, "run_times": {"this_property": ["r²SCAN+U relaxation in a fixed cell, 6 runs (24 atoms, 140 k-points, spin-polarised): from 48 s (2 steps) to 2.6 min (5 steps) on 16 vCPUs (Intel Xeon), summing to 10 min.", "r²SCAN+U single point with band energies, 3 runs (24 atoms, 140 k-points, spin-polarised): from 25 s (bands at 27 k-points) to 42 s (bands at 62 k-points) on 16 vCPUs (Intel Xeon), summing to 1.7 min.", "Together these used 3.2 vCPU-hours."]}}